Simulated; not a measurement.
{"material": "amorphous SiO₂/largely crystalline HfO₂ with an oxide layer of 75% P and 25% La", "family": "dipole layers between amorphous silica and largely crystalline hafnia", "design": {"dopant": "La", "codopant": "P", "share": 75}, "added_cations_1e14_per_cm2": {"La": 1.81, "P": 5.44}, "method": "Learned potentials made this structure. NEP89 quenched the two films, and PET-MAD relaxed them, and then, with every mass set to 25 u, melted the middle of the stack at 5000 K, held it at 3200 K for 4.5 ps, cooled it to 1400 K in 9 ps and then to 100 K, and relaxed it. r²SCAN at 500 eV (PAW, Γ point, dipole correction) then relaxed it for up to 12 steps, towards 0.12 eV/Å. Atoms tagged 0 stayed where the potentials put them, and those tagged 2 moved as one body. The undoped stacks' and crystalline oxides' values were calculated beforehand in the DFT code, with the same PAW files. A threshold shift is the vacuum step of a blank, which is the same stack with a layer of HfO₂, less this stack's. In trials with P alone, no chain of bonds joined the silica to the hafnia in 3 of 16 cells. The shift of such a cell is that of two separate faces with the oxide between them, and not of a bonded gate stack.", "check_against_measurements": "This method missed its check: for six elements, differences between mean shifts were 0.32 V off, where 0.25 was allowed and predicting no change gives 0.44. That supports a large change's direction, and not its size. The other quantities are unchecked. No measured shift was compared for P.", "limits": "There is no silicon channel, gate metal or fixed charge, and the layer was put at the interface by hand. The potentials have no explicit long-range electrostatics. PET-MAD's energies favour large dipoles more than r²SCAN's do, so it probably exaggerates differences between layers. The slab's free faces can set its gap. The melt's height is fixed by an assumed volume for each oxide, which the added thickness mostly repeats.", "note": "This is one small glass. Its step scatters from glass to glass by 0.6 to 1.2 V, depending on the layer, so only the mean of many is a prediction. A state's shares are as the DFT code divides it among the atoms, and another division would give other shares.", "zero_of_the_shifts": "The blank only adds HfO₂ to HfO₂, which should shift nothing, yet its vacuum step lies 0.26 ± 0.05 V from that of the stack with no layer, for an unknown cause. So the zero of these shifts is unsure by about that much, and those from the blank were mostly more negative than the measured ones.", "threshold_shift_of_all_cells_V": {"mean": -0.51, "standard_error": 0.103, "cells": 127, "mean_from_the_stack_with_no_layer": -0.246}, "r2SCAN": {"vacuum_step_hafnia_less_silica_eV": 0.051, "slab_gap_eV": 3.956, "highest_filled_state_shares": {"O": 0.94, "Si": 0.0, "Hf": 0.01, "P": 0.04, "La": 0.01}, "lowest_empty_state_shares": {"O": 0.71, "Si": 0.25, "Hf": 0.0, "P": 0.0, "La": 0.04}, "threshold_shift_V": -1.34, "largest_force_left_eV_per_angstrom": 0.107, "dopants": {"La": {"effective_coordination_number": 5.13, "oxygen_bond_angstrom": 2.43, "share_of_its_oxygens_on_Si": 0.08, "share_of_its_oxygens_on_Hf": 0.42}, "P": {"effective_coordination_number": 3.89, "oxygen_bond_angstrom": 1.54, "share_of_its_oxygens_on_Si": 0.0, "share_of_its_oxygens_on_Hf": 0.59}}, "Si_O_Si_bridges": 48, "oxygens_on_one_Si": 0, "O_O_bonds": 0}, "structure_from_the_learned_potentials": {"cell_angstrom": [10.5, 10.5, 30.0], "elements": "O O O Si O Si Si Si Si O O O Si O O Si O O Si O Si O O Si O Si O Si O Si O O O O O Si O O Si O Si O O O O O O Si O O O O O O O Si O Si Si Si Si O Si O O O O O Si O O O O Hf O Hf Hf O O O O O O O O O Hf Hf O O O Hf O Hf O O O O Hf O Hf O O O Hf O Hf Hf O O O O Hf Hf Hf O Hf Hf O Hf O O O Hf Hf Hf O O O Hf O Hf O O O O O O O O Hf O O O O O P O P O O O O O La O O P O O P O O O O P O La P O", "tags": "10100111100101111100001100001000111111010101001000010001111010110101010022122122122221112121112222212211211121221221111211112212122111212111122211111111111111111111111111", "positions_angstrom": [[2.911, 5.341, 10.104], [8.64, 5.703, 7.508], [2.213, 9.801, 9.146], [5.654, 4.928, 6.698], [6.681, 10.021, 8.808], [5.96, 0.936, 9.07], [0.596, 4.215, 11.827], [2.52, 6.354, 11.327], [1.643, 4.827, 9.188], [6.353, 4.644, 8.145], [8.553, 8.902, 7.39], [0.991, 2.717, 12.293], [1.719, 0.686, 8.489], [8.265, 1.017, 12.043], [7.902, 6.212, 11.824], [9.212, 10.318, 11.4], [4.612, 0.668, 9.949], [0.236, 0.253, 11.822], [2.967, 1.622, 5.92], [2.766, 3.223, 5.609], [8.082, 9.222, 8.887], [2.188, 3.916, 7.978], [7.88, 7.855, 9.742], [1.355, 1.394, 11.413], [8.873, 7.211, 5.361], [7.969, 4.474, 8.355], [9.904, 9.843, 5.349], [2.728, 4.519, 6.563], [9.591, 4.404, 12.306], [0.227, 0.651, 5.89], [0.451, 7.987, 6.73], [4.494, 1.259, 5.427], [7.195, 3.518, 12.036], [9.092, 10.173, 9.779], [8.348, 4.498, 9.904], [2.781, 8.323, 9.343], [1.339, 1.579, 9.795], [6.217, 8.053, 11.798], [8.563, 2.838, 5.967], [2.871, 1.148, 11.886], [8.208, 5.837, 5.937], [6.894, 1.887, 9.997], [2.876, 1.287, 7.514], [5.582, 1.417, 12.24], [8.455, 3.114, 7.581], [5.592, 3.574, 5.833], [1.515, 5.503, 12.284], [9.53, 8.482, 6.176], [0.432, 0.506, 7.506], [6.58, 5.996, 5.89], [1.726, 0.815, 5.228], [1.879, 7.649, 10.555], [4.114, 5.325, 6.824], [0.811, 6.047, 8.517], [7.326, 1.817, 5.552], [7.728, 7.733, 11.363], [4.248, 9.601, 12.158], [4.342, 0.602, 11.564], [4.663, 8.188, 11.522], [1.43, 6.865, 7.265], [6.983, 1.969, 11.617], [1.761, 5.754, 6.114], [8.218, 4.672, 11.511], [0.623, 4.139, 10.207], [8.563, 4.352, 5.281], [8.172, 5.706, 15.329], [5.712, 1.647, 7.665], [4.3, 8.211, 9.929], [5.797, 2.002, 6.094], [8.733, 8.868, 11.998], [2.737, 7.598, 7.895], [9.898, 2.016, 5.586], [8.213, 2.979, 22.959], [9.686, 9.978, 24.343], [4.721, 5.829, 16.17], [9.688, 2.978, 24.343], [1.849, 8.228, 23.24], [6.726, 8.225, 21.196], [0.482, 4.726, 24.711], [2.962, 6.478, 22.956], [8.116, 0.654, 17.238], [5.683, 6.48, 22.762], [8.541, 1.229, 24.772], [3.29, 4.728, 24.77], [8.211, 6.481, 22.96], [9.316, 9.646, 19.678], [5.677, 2.885, 20.627], [2.661, 8.34, 19.276], [0.482, 8.228, 24.714], [6.927, 6.796, 19.106], [5.682, 9.978, 22.762], [5.505, 10.002, 20.593], [4.308, 9.356, 18.317], [0.336, 6.243, 20.653], [0.436, 2.977, 22.755], [5.73, 1.228, 24.719], [2.964, 2.978, 22.955], [8.542, 8.23, 24.772], [4.436, 2.977, 24.346], [4.21, 8.237, 20.587], [7.099, 1.229, 23.247], [3.289, 1.229, 24.769], [8.631, 3.19, 15.548], [1.879, 6.455, 19.384], [7.101, 4.729, 23.246], [9.536, 1.334, 21.094], [5.596, 6.587, 20.601], [0.395, 10.226, 20.716], [0.433, 9.977, 22.757], [7.34, 2.909, 19.374], [0.434, 6.478, 22.757], [8.542, 4.731, 24.771], [8.201, 8.331, 18.651], [7.097, 8.229, 23.249], [1.851, 4.726, 23.24], [1.635, 1.263, 21.204], [2.881, 4.66, 19.228], [1.545, 1.31, 17.876], [6.897, 4.914, 21.032], [4.433, 9.978, 24.347], [1.299, 8.296, 20.995], [1.939, 2.878, 19.091], [4.591, 1.282, 20.234], [8.026, 4.986, 19.178], [1.85, 1.228, 23.24], [9.687, 6.478, 24.343], [9.322, 6.809, 19.543], [5.731, 4.727, 24.716], [0.016, 4.779, 15.437], [4.434, 6.477, 24.346], [5.685, 2.977, 22.762], [8.262, 1.062, 19.494], [1.624, 4.603, 21.086], [5.659, 0.274, 16.68], [3.289, 8.228, 24.768], [1.833, 8.214, 17.32], [0.481, 1.229, 24.711], [6.908, 1.12, 21.172], [4.393, 4.505, 20.568], [10.241, 1.659, 18.793], [0.406, 2.821, 20.589], [2.961, 9.978, 22.956], [8.21, 9.979, 22.959], [5.729, 8.228, 24.721], [7.191, 8.788, 16.873], [1.773, 5.005, 17.232], [1.391, 4.193, 15.991], [7.534, 10.471, 14.983], [0.561, 8.764, 16.568], [4.058, 8.999, 15.817], [2.362, 4.519, 14.886], [3.772, 6.96, 12.207], [9.135, 4.681, 17.5], [4.191, 3.911, 17.802], [2.858, 6.905, 15.378], [6.903, 9.976, 19.201], [4.429, 6.189, 18.625], [8.963, 4.66, 15.961], [0.772, 8.252, 15.155], [0.551, 10.354, 16.56], [7.137, 10.235, 16.433], [1.13, 2.675, 16.27], [3.27, 0.664, 16.954], [9.796, 8.308, 17.271], [9.701, 4.457, 20.337], [4.267, 10.009, 16.913], [6.478, 4.81, 17.723], [9.481, 1.241, 15.194], [5.037, 5.177, 17.498], [1.731, 10.141, 19.139]]}, "structure_after_r2SCAN": {"cell_angstrom": [10.5, 10.5, 30.0], "elements": "O O O Si O Si Si Si Si O O O Si O O Si O O Si O Si O O Si O Si O Si O Si O O O O O Si O O Si O Si O O O O O O Si O O O O O O O Si O Si Si Si Si O Si O O O O O Si O O O O Hf O Hf Hf O O O O O O O O O Hf Hf O O O Hf O Hf O O O O Hf O Hf O O O Hf O Hf Hf O O O O Hf Hf Hf O Hf Hf O Hf O O O Hf Hf Hf O O O Hf O Hf O O O O O O O O Hf O O O O O P O P O O O O O La O O P O O P O O O O P O La P O", "tags": "10100111100101111100001100001000111111010101001000010001111010110101010022122122122221112121112222212211211121221221111211112212122111212111122211111111111111111111111111", "positions_angstrom": [[2.972, 5.377, 10.036], [8.64, 5.703, 7.508], [2.208, 9.799, 9.136], [5.654, 4.928, 6.698], [6.681, 10.021, 8.808], [5.967, 0.941, 9.075], [0.644, 4.231, 11.86], [2.591, 6.353, 11.285], [1.671, 4.842, 9.185], [6.353, 4.644, 8.145], [8.553, 8.902, 7.39], [0.878, 2.682, 12.271], [1.719, 0.686, 8.489], [8.301, 0.944, 11.974], [7.746, 6.199, 11.788], [9.259, 10.265, 11.341], [4.612, 0.694, 9.945], [0.273, 0.207, 11.823], [2.967, 1.622, 5.92], [2.766, 3.223, 5.609], [8.082, 9.222, 8.887], [2.188, 3.916, 7.978], [7.879, 7.847, 9.718], [1.356, 1.4, 11.403], [8.873, 7.211, 5.361], [7.969, 4.474, 8.355], [9.904, 9.843, 5.349], [2.728, 4.519, 6.563], [9.655, 4.603, 12.235], [0.227, 0.651, 5.89], [0.451, 7.987, 6.73], [4.494, 1.259, 5.427], [7.298, 3.472, 12.039], [9.139, 10.161, 9.724], [8.362, 4.504, 9.896], [2.801, 8.332, 9.338], [1.317, 1.571, 9.786], [6.26, 8.227, 11.758], [8.563, 2.838, 5.967], [2.884, 1.235, 11.864], [8.208, 5.837, 5.937], [6.912, 1.887, 9.989], [2.876, 1.287, 7.514], [5.622, 1.401, 12.229], [8.455, 3.114, 7.581], [5.592, 3.574, 5.833], [1.676, 5.457, 12.289], [9.53, 8.482, 6.176], [0.432, 0.506, 7.506], [6.58, 5.996, 5.89], [1.726, 0.815, 5.228], [1.916, 7.649, 10.554], [4.114, 5.325, 6.824], [0.811, 6.047, 8.517], [7.326, 1.817, 5.552], [7.734, 7.731, 11.343], [4.18, 9.631, 12.118], [4.346, 0.64, 11.563], [4.697, 8.247, 11.5], [1.43, 6.865, 7.265], [7.032, 1.94, 11.613], [1.761, 5.754, 6.114], [8.232, 4.692, 11.513], [0.71, 4.144, 10.236], [8.563, 4.352, 5.281], [8.551, 5.219, 14.829], [5.712, 1.647, 7.665], [4.325, 8.241, 9.903], [5.797, 2.002, 6.094], [8.845, 8.798, 11.921], [2.737, 7.598, 7.895], [9.898, 2.016, 5.586], [8.516, 2.295, 22.367], [9.99, 9.294, 23.752], [5.065, 5.163, 15.566], [9.991, 2.294, 23.752], [2.152, 7.544, 22.648], [7.051, 7.541, 20.606], [0.786, 4.042, 24.119], [3.265, 5.794, 22.364], [8.372, 0.004, 16.678], [5.986, 5.796, 22.17], [8.844, 0.545, 24.18], [3.593, 4.044, 24.178], [8.514, 5.797, 22.368], [9.641, 8.978, 19.05], [5.995, 2.196, 20.03], [2.978, 7.671, 18.664], [0.785, 7.544, 24.122], [7.252, 6.12, 18.515], [5.985, 9.294, 22.171], [5.833, 9.33, 20.029], [4.571, 8.634, 17.607], [0.662, 5.571, 20.057], [0.739, 2.293, 22.164], [6.034, 0.544, 24.127], [3.268, 2.294, 22.363], [8.845, 7.546, 24.18], [4.739, 2.293, 23.754], [4.542, 7.582, 19.956], [7.403, 0.545, 22.656], [3.592, 0.545, 24.177], [8.901, 2.678, 14.892], [2.214, 5.785, 18.793], [7.404, 4.045, 22.654], [9.852, 0.654, 20.485], [5.923, 5.917, 20.003], [0.705, 9.539, 20.129], [0.736, 9.293, 22.165], [7.661, 2.232, 18.785], [0.737, 5.794, 22.165], [8.846, 4.047, 24.179], [8.52, 7.654, 18.044], [7.401, 7.545, 22.657], [2.155, 4.042, 22.648], [1.938, 0.578, 20.605], [3.198, 3.983, 18.626], [1.865, 0.629, 17.302], [7.216, 4.238, 20.433], [4.736, 9.294, 23.755], [1.616, 7.615, 20.399], [2.271, 2.192, 18.499], [4.916, 0.596, 19.627], [8.349, 4.307, 18.593], [2.153, 0.544, 22.648], [9.99, 5.794, 23.751], [9.657, 6.147, 18.945], [6.034, 4.043, 24.124], [0.361, 4.175, 14.851], [4.737, 5.793, 23.754], [5.989, 2.293, 22.17], [8.572, 0.379, 18.903], [1.945, 3.924, 20.485], [5.939, -0.392, 16.051], [3.592, 7.544, 24.176], [2.116, 7.546, 16.715], [0.785, 0.545, 24.119], [7.226, 0.441, 20.579], [4.72, 3.814, 19.957], [10.549, 0.992, 18.181], [0.723, 2.147, 19.994], [3.264, 9.294, 22.364], [8.514, 9.295, 22.367], [6.033, 7.544, 24.129], [7.48, 8.131, 16.272], [2.082, 4.315, 16.67], [1.707, 3.526, 15.42], [7.85, 9.849, 14.417], [0.857, 8.104, 15.943], [4.339, 8.381, 15.1], [2.703, 3.812, 14.331], [3.873, 6.939, 12.137], [9.486, 4.014, 16.92], [4.519, 3.244, 17.19], [3.17, 6.242, 14.829], [7.209, 9.279, 18.618], [4.745, 5.521, 18.016], [9.298, 4.098, 15.39], [1.081, 7.593, 14.537], [0.854, 9.69, 15.958], [7.42, 9.577, 15.845], [1.39, 2.016, 15.685], [3.557, 0.01, 16.3], [10.089, 7.65, 16.634], [10.026, 3.788, 19.738], [4.54, 9.345, 16.241], [6.802, 4.142, 17.134], [9.763, 0.69, 14.737], [5.363, 4.51, 16.897], [2.05, 9.473, 18.546]]}, "run_times": ["melt and quench of 2 cells with the learned potential PET-MAD, 64 runs (170 atoms): 2,454 to 5,757 s each on 4 vCPUs (AMD EPYC, Intel Xeon).", "r²SCAN relaxation, 128 runs (170 atoms): 108 to 1,222 s each on 16 vCPUs (AMD EPYC, Intel Xeon).", "HSE06 single point, 4 runs (170 atoms): 408 to 921 s each on 16 vCPUs (AMD EPYC, Intel Xeon)."]}